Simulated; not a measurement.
{"material": "amorphous Nb₆₄Ti₃₆ oxide", "family": "optical oxide films and glasses", "design": {"base": "Ti", "second": "Nb", "second_percent": 64, "third": null, "third_percent": 0, "fourth": null, "fourth_percent": 0}, "nominal_atomic_percent": {"Nb": 19.28, "O": 69.88, "Ti": 10.84}, "method": "One cell of this glass, which learned potentials quenched from the melt and DFT then relaxed. One cell's values scatter about the glass's. Springs kept the hot anions from pairing. So fast a quench leaves more disorder than a real glass has, and the composition may really crystallise or unmix. VASP then calculated the cells in r²SCAN+rVV10 at one k-point, without spin. A cell counts as relaxed if no force is over 0.15 eV/Å. A learned potential proposes how the ions follow a strain or a field, and directions in which it slides are pinned. That can leave one cell's modulus a fifth too high. The moduli are Voigt's averages, an upper bound. Neighbours are counted within 1.32 times the cation's usual distance to its three nearest anions, and their means are over the cations. The mean bond length averages each kind of bond's median. The formation energy is from the elements' crystals and molecules, whose runs had their own cutoff and k-meshes, with no correction. The electrons' responses are plain r²SCAN's. The spectrum is of independent electrons on a finer mesh, with the empty bands raised by HSE06's shift. Tauc's line is fitted where α is 30,000 to 200,000 per cm, and no gap is given where it ends well below the cells' lowest transitions. The index is at 633 nm, from ε∞ in a finite field, with that spectrum's dispersion.", "check_against_measurements": {"summary": "Against measurements on dense films and bulk glasses of oxides and oxynitrides, this method's mean error, and its root-mean-square error in a change, were: density 1% low and 5% (45 cases); Young's modulus 18% low and 21% (29 cases); index 1% high and 3% (34 cases); dielectric constant κ 3% low and 37% (76 cases); Tauc gap 13% low and 23% (31 cases, and 1 with no value). Over amorphous materials of all sorts, they were 1% high and 2% for 50 bond lengths, and 1% high and 13% for 53 coordination numbers. No formation energy or thermal conductivity was compared.", "properties": {"density": {"bar": "met", "least_change_taken_as_resolved": "12%"}, "Young's modulus": {"bar": "missed, with an error in a change of 21% (23% among films), against a bar of 11% and 64% for predicting no change", "least_change_taken_as_resolved": "26%"}, "refractive index": {"bar": "missed, with an error in a change of 4.1% among films, against a bar of 3.5% and 19% for predicting no change", "least_change_taken_as_resolved": "7%"}, "dielectric constant κ": {"bar": "missed, with an error in a change of 37% (45% among films), against a bar of 15% and 90% for predicting no change", "least_change_taken_as_resolved": "57%"}, "Tauc gap": {"bar": "missed, with an error in a change of 23%, against a bar of 9% and 39% for predicting no change", "least_change_taken_as_resolved": "26%"}, "mean bond length": {"bar": "missed, with an error in a change of 2.7% among films, against a bar of 2% and 22% for predicting no change", "least_change_taken_as_resolved": "4%"}, "mean coordination number": {"bar": "missed, with an error in a change of 13% (15% among films), against a bar of 10% and 69% for predicting no change", "least_change_taken_as_resolved": "17%"}}}, "atoms_in_the_cell": {"Nb": 20, "O": 72, "Ti": 11}, "density_g_per_cm3": 4.115, "youngs_modulus_gpa": 66.127, "mean_coordination": 5.419, "mean_bond_length_angstrom": 1.944, "formation_energy_ev_per_atom": -2.988, "static_dielectric_constant": 23.066, "refractive_index": 2.212, "tauc_gap_ev": 4.242, "bulk_modulus_gpa": 50.894, "shear_modulus_gpa": 25.761, "electronic_dielectric_constant": 4.626, "hse06_gap_between_levels_at_gamma_ev": 4.207, "failures": [], "structure_from_the_learned_potential": {"cubic_cell_side_angstrom": 11.228, "positions_angstrom": {"Nb": [[10.202, 4.073, 8.767], [3.554, 2.73, 6.05], [2.574, 9.501, 4.231], [5.66, 6.005, 1.416], [7.992, 9.634, 2.091], [10.954, 8.35, 0.577], [2.023, 6.594, 1.891], [1.191, 0.534, 10.794], [5.717, 9.48, 4.885], [4.086, 9.512, 7.843], [7.425, 0.638, 0.17], [5.478, 5.794, 5.095], [0.185, 10.984, 2.838], [1.424, 3.106, 1.604], [6.153, 1.782, 4.688], [9.387, 7.709, 8.529], [1.894, 5.776, 5.736], [1.194, 0.182, 7.514], [10.633, 6.238, 3.858], [7.775, 4.262, 11.019]], "O": [[7.885, 2.607, 4.666], [3.759, 5.946, 1.488], [0.404, 10.077, 0.827], [7.257, 5.032, 5.639], [4.282, 1.218, 5.243], [9.312, 4.935, 3.782], [1.349, 2.543, 10.891], [1.535, 7.75, 5.604], [2.613, 8.069, 2.941], [10.543, 8.286, 10.042], [3.164, 4.894, 9.786], [2.875, 11.111, 10.96], [2.127, 3.767, 5.263], [5.945, 5.713, 3.235], [10.432, 3.05, 5.762], [3.808, 7.716, 8.187], [2.571, 5.661, 7.374], [7.617, 5.732, 0.874], [9.056, 0.295, 10.626], [3.795, 9.361, 5.849], [8.904, 4.295, 7.254], [6.608, 0.001, 4.609], [1.26, 10.233, 5.859], [0.544, 9.288, 3.753], [11.094, 0.894, 4.228], [11.212, 5.598, 5.655], [9.111, 8.4, 1.185], [3.203, 2.812, 1.967], [4.482, 9.694, 3.565], [4.429, 0.28, 8.3], [7.216, 4.572, 9.284], [0.573, 1.176, 1.431], [0.529, 3.181, 3.233], [2.313, 9.93, 8.173], [7.903, 8.158, 9.674], [5.378, 6.673, 10.028], [1.787, 1.55, 6.26], [7.018, 9.884, 0.346], [7.962, 6.944, 7.446], [5.189, 9.437, 9.56], [5.894, 7.585, 5.35], [2.21, 11.036, 3.292], [9.649, 4.301, 10.6], [8.137, 10.986, 8.054], [9.542, 2.284, 8.853], [10.318, 8.731, 7.237], [1.928, 1.299, 8.944], [3.609, 3.046, 7.852], [10.192, 6.065, 8.672], [7.699, 2.53, 0.49], [0.755, 3.809, 8.588], [5.316, 0.899, 0.676], [3.956, 2.421, 10.46], [5.688, 2.361, 2.927], [1.35, 5.836, 3.6], [5.899, 9.981, 6.86], [9.972, 7.753, 4.66], [5.678, 4.152, 0.593], [5.915, 7.785, 1.078], [7.131, 8.922, 3.545], [9.662, 10.363, 2.77], [3.663, 6.046, 4.901], [10.64, 0.442, 7.18], [0.104, 10.975, 9.442], [7.667, 0.315, 2.01], [4.994, 3.688, 5.261], [1.515, 7.556, 0.37], [1.285, 4.843, 1.102], [6.373, 0.877, 9.69], [6.42, 1.749, 6.747], [5.396, 5.544, 7.313], [11.045, 6.96, 2.068]], "Ti": [[4.44, 0.749, 10.152], [4.216, 6.04, 8.73], [4.916, 2.58, 1.294], [6.284, 8.348, 10.474], [8.845, 3.953, 5.303], [0.587, 2.438, 4.949], [6.4, 0.36, 7.816], [2.509, 3.299, 9.378], [0.062, 8.776, 5.633], [9.592, 0.49, 8.77], [7.284, 5.33, 7.528]]}}, "structure_relaxed_by_dft": {"cubic_cell_side_angstrom": 11.258, "positions_angstrom": {"Nb": [[10.226, 4.082, 8.797], [3.568, 2.75, 6.081], [2.569, 9.543, 4.247], [5.677, 6.038, 1.419], [8.0, 9.649, 2.094], [10.984, 8.381, 0.584], [2.023, 6.623, 1.913], [1.183, 0.536, 10.822], [5.726, 9.505, 4.897], [4.096, 9.543, 7.86], [7.443, 0.622, 0.156], [5.499, 5.801, 5.1], [0.172, 11.024, 2.846], [1.484, 3.102, 1.607], [6.15, 1.811, 4.691], [9.394, 7.738, 8.557], [1.899, 5.806, 5.748], [1.193, 0.176, 7.54], [10.665, 6.256, 3.868], [7.788, 4.264, 11.046]], "O": [[7.898, 2.603, 4.707], [3.782, 6.022, 1.526], [0.391, 10.12, 0.815], [7.278, 5.041, 5.659], [4.268, 1.241, 5.242], [9.365, 4.925, 3.81], [1.37, 2.551, 10.935], [1.542, 7.789, 5.606], [2.59, 8.095, 2.977], [10.542, 8.287, 10.085], [3.201, 4.902, 9.799], [2.859, 11.143, 10.987], [2.136, 3.785, 5.322], [5.972, 5.726, 3.239], [10.476, 3.062, 5.771], [3.86, 7.744, 8.192], [2.602, 5.705, 7.383], [7.639, 5.756, 0.837], [9.097, 0.356, 10.649], [3.801, 9.432, 5.861], [8.933, 4.305, 7.267], [6.572, 0.015, 4.626], [1.263, 10.265, 5.862], [0.535, 9.331, 3.755], [11.121, 0.883, 4.259], [11.248, 5.624, 5.686], [9.14, 8.425, 1.207], [3.28, 2.82, 1.925], [4.49, 9.705, 3.57], [4.439, 0.277, 8.32], [7.228, 4.566, 9.31], [0.592, 1.189, 1.437], [0.627, 3.156, 3.263], [2.312, 9.96, 8.189], [7.894, 8.21, 9.666], [5.399, 6.709, 10.048], [1.807, 1.548, 6.29], [7.062, 9.913, 0.323], [7.994, 6.939, 7.469], [5.16, 9.493, 9.621], [5.877, 7.599, 5.376], [2.211, 11.083, 3.306], [9.66, 4.23, 10.64], [8.165, 11.012, 8.066], [9.588, 2.283, 8.81], [10.345, 8.73, 7.256], [1.909, 1.312, 8.971], [3.607, 3.056, 7.889], [10.167, 6.07, 8.728], [7.565, 2.534, 0.502], [0.757, 3.831, 8.641], [5.331, 0.863, 0.668], [3.986, 2.394, 10.474], [5.728, 2.366, 2.916], [1.341, 5.848, 3.622], [5.91, 9.992, 6.895], [10.013, 7.776, 4.666], [5.657, 4.216, 0.58], [5.972, 7.824, 1.081], [7.146, 8.964, 3.579], [9.681, 10.405, 2.744], [3.678, 6.022, 4.904], [10.666, 0.397, 7.178], [0.1, 10.998, 9.454], [7.684, 0.3, 2.011], [5.031, 3.689, 5.279], [1.516, 7.595, 0.388], [1.33, 4.849, 1.138], [6.392, 0.863, 9.705], [6.403, 1.757, 6.776], [5.416, 5.553, 7.33], [11.079, 6.986, 2.081]], "Ti": [[4.462, 0.712, 10.187], [4.243, 6.053, 8.743], [4.993, 2.583, 1.261], [6.281, 8.383, 10.498], [8.875, 3.948, 5.328], [0.608, 2.425, 4.977], [6.416, 0.357, 7.827], [2.524, 3.298, 9.414], [0.06, 8.814, 5.655], [9.62, 0.488, 8.776], [7.308, 5.324, 7.552]]}}, "run_times": ["melt and quench on the learned potential PET-MAD-S 1.6 (with VASP's single points, to correct its pressure), 5 runs (96 to 103 atoms): 5,412 to 9,290 s each on 4 vCPUs (AMD EPYC, Intel Xeon).", "r²SCAN+rVV10 relaxation in VASP, 6 runs (96 to 103 atoms): 617 to 2,819 s each on 16 vCPUs (AMD EPYC, Intel Xeon).", "r²SCAN response to a field in VASP, 4 runs (96 to 103 atoms): 2,009 to 3,780 s each on 16 vCPUs (AMD EPYC, Intel Xeon).", "r²SCAN response to a field in VASP (again, by damped steps, as the Born charges had missed their sum rule), 3 runs (103 atoms): 5,253 to 7,002 s each on 16 vCPUs (AMD EPYC).", "r²SCAN+rVV10 force constants in VASP, 4 runs (96 to 103 atoms): 694 to 1,014 s each on 16 vCPUs (AMD EPYC, Intel Xeon).", "r²SCAN+rVV10 elastic constants in VASP, 6 runs (96 to 103 atoms): 1,291 to 3,212 s each on 16 vCPUs (AMD EPYC, Intel Xeon).", "HSE06 levels in VASP, 4 runs (96 to 103 atoms): 288 to 528 s each on 16 vCPUs (AMD EPYC, Intel Xeon).", "r²SCAN optical spectrum in VASP, 4 runs (96 to 103 atoms): 899 to 1,816 s each on 16 vCPUs (AMD EPYC, Intel Xeon).", "melt and quench on the learned potential PET-MAD-S 1.6 (103 atoms): 5,103 s on 4 vCPUs (Intel Xeon)."]}